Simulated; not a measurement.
{"formula": "C13H11CuN3O6", "space_group": "P-1", "property": "Bader charges", "method": {"name": "r²SCAN+rVV10, with Bader's analysis of the density", "program": "our DFT code", "known_error": "In our tests on over 100 crystals, our DFT code's and VASP's mean charges of an element differed by 0.01 e in the median, and by about 0.3 e at most, in perchlorates, where our DFT code's match a calculation with all the electrons."}, "notes": ["Sites are numbered by element in the order of the structure's list, and are given only where an element's atoms differ by 0.05 e or more.", "A Bader charge is not an oxidation state: in a salt it's usually smaller, and in an alloy it also counts how the atoms share the space.", "Our own script averages the atoms' charges, and gives any maximum of the density on a bond between two like atoms of a non-metal or metalloid to those atoms.", "The remaining notes are on the crystal's structure and ground state.", "r²SCAN binds monovalent Cu in oxides too weakly against divalent Cu and the metal, by about 0.1 eV for each Cu atom in our test against measurement. So it makes Cu₂O unstable against CuO and Cu, though the real one is stable.", "Without a U, the gap in r²SCAN+rVV10 of a compound with moments on an open d shell can be several times too narrow.", "r²SCAN+rVV10 can choose the wrong magnetic order, or give one to a crystal that really has none."], "caution": "The crystal's structure or ground state is in some doubt; see the notes after the results.", "structure": {"cell": {"a": 6.682, "b": 7.038, "c": 14.858, "alpha": 75.37, "beta": 87.21, "gamma": 68.87}, "sites": [["Cu", "2i", 0.1018, 0.4321, 0.2312], ["C", "2i", -0.0017, 0.1841, 0.5932], ["C", "2i", 0.0781, 0.7053, 0.3396], ["C", "2i", 0.1492, 0.1571, 0.1151], ["C", "2i", 0.1746, 0.2097, 0.5446], ["C", "2i", 0.1798, 0.4529, 0.6301], ["C", "2i", 0.1932, 0.0784, 0.0375], ["C", "2i", 0.2498, 0.6087, 0.661], ["C", "2i", 0.2622, 0.709, 0.2776], ["C", "2i", 0.2597, 0.4337, 0.0469], ["C", "2i", 0.2659, 0.3472, 0.5618], ["C", "2i", 0.2692, 0.1862, 0.9595], ["C", "2i", 0.3042, 0.3671, 0.9659], ["C", "2i", 0.3122, 0.1206, 0.8733], ["O", "2i", 0.1564, 0.6624, 0.734], ["O", "2i", 0.2861, 0.6069, 0.2148], ["O", "2i", 0.3162, 0.9303, 0.7769], ["O", "2i", 0.3151, 0.1645, 0.3407], ["O", "2i", 0.3771, 0.806, 0.2882], ["O", "2i", 0.3825, 0.6762, 0.6177], ["N", "2i", 0.0159, 0.4206, 0.6769], ["N", "2i", 0.1808, 0.3318, 0.1204], ["N", "2i", 0.2653, 0.9652, 0.8631], ["H", "2i", 0.0779, 0.9198, 0.4193], ["H", "2i", 0.0852, 0.081, 0.1756], ["H", "2i", 0.1672, 0.9353, 0.0378], ["H", "2i", 0.2398, 0.1258, 0.4916], ["H", "2i", 0.2614, 0.8202, 0.7712], ["H", "2i", 0.2842, 0.5728, 0.0544], ["H", "2i", 0.3626, 0.0323, 0.3218], ["H", "2i", 0.3626, 0.4561, 0.9071], ["H", "2i", 0.4011, 0.3703, 0.5236], ["H", "2i", 0.3866, 0.2033, 0.8179], ["H", "2i", 0.4429, 0.197, 0.3479]], "relaxed_in": "r²SCAN+rVV10", "starting_structure": "a measured one from the Crystallography Open Database"}, "values": {"mean_charges_e": {"Cu": 1.17, "C": 0.48, "O": -1.16, "N": -1.1, "H": 0.26}, "charges_of_unlike_sites_e": {"C1": 0.01, "C2": 0.53, "C3": 0.54, "C4": -0.01, "C5": 0.55, "C6": 0.0, "C7": 1.75, "C8": 1.76, "C9": 0.52, "C10": 0.01, "C11": -0.01, "C12": -0.01, "C13": 0.62, "O1": -1.22, "O2": -1.2, "O3": -0.77, "O4": -1.25, "O5": -1.25, "O6": -1.25, "N1": -1.35, "N2": -1.34, "N3": -0.61, "H1": 0.1, "H2": 0.1, "H3": 0.09, "H4": 0.13, "H5": 0.64, "H6": 0.1, "H7": 0.64, "H8": 0.1, "H9": 0.13, "H10": 0.15, "H11": 0.63}, "mean_basin_volumes_Å3": {"Cu": 10.7, "C": 9.0, "O": 16.1, "N": 12.8, "H": 4.8}}, "ground_state": {"method": "r²SCAN+rVV10", "program": "our DFT code", "energy_above_hull_meV_per_atom": 256, "magnetic_order": "ferromagnetic", "kind_of_order_is_decided_in_this_method": false}, "notes_on_the_results": {"notes": ["The remaining notes are on the crystal's structure and ground state.", "The magnetic order is undecided, since the lowest states are too close to rank with confidence."]}, "run_times": {"this_property": ["Our DFT code, r²SCAN+rVV10 single point with Bader charges (68 atoms, 72 k-points, spin-polarised): 3.4 min on 16 vCPUs (Intel Xeon)."]}}